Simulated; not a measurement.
{"formula": "Ta8W", "space_group": "I4/mmm", "property": "Bader charges", "method": {"name": "r²SCAN, with Bader's analysis of the density", "program": "our DFT code", "known_error": "In our tests on over 100 crystals, our DFT code's and VASP's mean charges of an element differed by 0.01 e in the median, and by about 0.3 e at most, in perchlorates, where our DFT code's match a calculation with all the electrons."}, "notes": ["Sites are numbered by element in the order of the structure's list, and are given only where an element's atoms differ by 0.05 e or more.", "A Bader charge is not an oxidation state: in a salt it's usually smaller, and in an alloy it also counts how the atoms share the space.", "Our own script averages the atoms' charges, and gives any maximum of the density on a bond between two like atoms of a non-metal or metalloid to those atoms.", "Electrons between the atoms, as in an electride, count as an atom's unless the density has a maximum there.", "The values leave out spin–orbit coupling."], "structure": {"cell": {"a": 9.883, "c": 3.275}, "sites": [["Ta", "8h", 0.3371, 0.3371, 0], ["Ta", "8i", 0.3345, 0, 0], ["W", "2a", 0, 0, 0]], "relaxed_in": "r²SCAN", "starting_structure": "a calculated one from the Alexandria database"}, "values": {"mean_charges_e": {"Ta": 0.11, "W": -0.87}, "charges_of_unlike_sites_e": {"Ta1": 0.2, "Ta2": 0.02}, "mean_basin_volumes_Å3": {"Ta": 17.5, "W": 19.9}}, "ground_state": {"method": "r²SCAN", "program": "our DFT code", "energy_above_hull_meV_per_atom": 12, "magnetic_order": "none"}, "run_times": {"this_property": ["Our DFT code, r²SCAN single point with Bader charges (9 atoms, 648 k-points): 43 s on 4 vCPUs (AMD EPYC)."]}}